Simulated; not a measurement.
{"formula": "Hf3Fe2Ru", "space_group": "P4/mmm", "property": "Mössbauer parameters", "of": {"nucleus": "99Ru"}, "method": {"name": "r²SCAN", "program": "dft", "known_error": "In our tests its isomer shifts missed 11 measured ones by 0.06 mm/s on average, of a range of 1.9."}, "notes": ["The parameters are for atoms at rest. Velocities are for the γ ray of 89.4 keV. The coupling is eQVzz, for the excited level's tabulated quadrupole moment Q of +231 mb (Stone, IAEA, INDC(NDS)-0833, 2021).", "The hyperfine field rests on the calculated magnetic order, leaves out its orbital and dipolar parts, which can be as large, and isn't given as a value. In our tests on two oxides, with parallel spins, it was 0.9 and 2.9 times the measured one.", "The isomer shift is against Ru metal, from the density at the nucleus by a straight line that is fitted to the measured shifts of 11 sites. Four of those are complex ions, which we calculated in salts of our own choice. We haven't compared this nucleus's calculated couplings with measured ones.", "Spin–orbit coupling is left out, which can move the gradients at and beside Hf. In our tests it moved some heavy elements' by next to nothing, and Bi's in Bi₂Se₃ by over half.", "The gradients are those of the magnetic state, whose order, uneven filling of the orbitals or slight distortion can give a site a gradient or an asymmetry that the structure's symmetry forbids.", "The remaining notes are on the crystal's structure and ground state.", "r²SCAN puts the magnetic metals Cr, Fe and Co too low in energy beside many of their compounds, so one that has been made can seem unstable, most of all where that element is among its competing phases.", "r²SCAN can give a metal moments that are too large, or that the real one lacks, and can choose the wrong order."], "values": {"sites": {"Ru": {"isomer_shift_mm_per_s": -0.04, "quadrupole_coupling_mm_per_s": 0.01, "Vzz_1e21_V_per_m2": 0.1, "asymmetry": 0, "Vzz_axis": "along c", "contact_hyperfine_field_T": null}}}, "structure": {"cell": {"a": 3.183, "c": 9.449}, "sites": [["Hf", "1a", 0, 0, 0], ["Hf", "2g", 0, 0, 0.3271], ["Fe", "2h", 0.5, 0.5, 0.1645], ["Ru", "1d", 0.5, 0.5, 0.5]], "relaxed_in": "r²SCAN", "starting_structure": "a calculated one from the Alexandria database"}, "ground_state": {"method": "r²SCAN", "program": "dft", "energy_above_hull_meV_per_atom": 42, "magnetic_order": "antiferromagnetic"}, "notes_on_the_results": {"notes": ["At Ru the calculation gives a contact hyperfine field of zero.", "By Löwdin's projections, Ru's d orbitals hold 7.43 electrons, and dxy + dx²−y² − (dxz + dyz)/2 − dz² is +0.02, with z along the axis of Vzz. These counts move charge from anions to cations, so they compare only between sites with like neighbours, and to about 0.03 electron. A positive imbalance makes Vzz more positive, but uneven p orbitals, which aren't counted, often outweigh it."]}, "run_times": {"this_property": ["r²SCAN single point with electric field gradients, 4 runs (6 atoms, spin-polarised): from 64 s to 6.2 min (both of those: 1,960 k-points) on 16 vCPUs (AMD EPYC), summing to 12 min.", "r²SCAN single point (6 atoms, 968 k-points, spin-polarised): 3.0 min on 4 vCPUs (AMD EPYC).", "Together these used 3.3 vCPU-hours."]}}